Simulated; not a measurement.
{"material": "amorphous Sb₄₃Ge₂₂Te₃₅", "family": "selector and phase-change alloys", "design": {"base": "Sb", "second": "Ge", "second_percent": 22, "third": "Te", "third_percent": 35, "fourth": null, "fourth_percent": 0}, "nominal_atomic_percent": {"Ge": 22.0, "Sb": 43.0, "Te": 35.0}, "method": "One cell of this glass, which learned potentials quenched from the melt and DFT then relaxed. One cell's values scatter about the glass's. The melts were cooled under a load, which was chosen to bring six trial glasses near their measured densities. So fast a quench leaves more disorder than a real glass has, and the composition may really crystallise or unmix. VASP then calculated the cells in r²SCAN+rVV10 at one k-point, without spin. A cell counts as relaxed if no force is over 0.15 eV/Å. A learned potential proposes how the ions follow a strain or a field, and directions in which it slides are pinned. That can leave one cell's modulus a fifth too high. The moduli are Voigt's averages, an upper bound. Neighbours are counted within 0.4 Å of the sum of their covalent radii but not across four-membered rings, and their means are over the atoms. The mean bond length averages each kind of bond's median. The formation energy is from the elements' crystals and molecules, whose runs had their own cutoff and k-meshes, with no correction. The electrons' responses are plain r²SCAN's. The spectrum is of independent electrons on a finer mesh, with the empty bands raised by HSE06's shift. Tauc's line is fitted where α is 100,000 to 400,000 per cm. The index is at 1550 nm, from that spectrum alone. The index leaves out the defects' absorption, below the Tauc gap or under 0.25 eV in r²SCAN. A nearly gapless cell's index can be a fifth from the others'.", "check_against_measurements": {"summary": "Against measurements on chalcogenide films and glasses, this method's mean error, and its root-mean-square error in a change, were: density 3% low and 4% (32 cases, and 1 with no value); Young's modulus 14% low and 20% (32 cases); index 7% high and 11% (18 cases); dielectric constant κ 4% high and 24% (8 cases, and 2 with no value); Tauc gap 22% low and 29% (27 cases). Over amorphous materials of all sorts, they were 1% high and 2% for 50 bond lengths, and 1% high and 13% for 53 coordination numbers. Between like materials the Tauc gap did no better than predicting no change. There were too few cases to judge dielectric constant κ. No formation energy or thermal conductivity was compared.", "properties": {"density": {"bar": "met", "least_change_taken_as_resolved": "10%"}, "Young's modulus": {"bar": "missed, with an error in a change of 20%, against a bar of 13% and 44% for predicting no change", "least_change_taken_as_resolved": "22%"}, "refractive index": {"bar": "missed, with an error in a change of 11%, against a bar of 3.5% and 22% for predicting no change", "least_change_taken_as_resolved": "13%"}, "mean bond length": {"bar": "missed, with an error in a change of 2.7% among films, against a bar of 2% and 22% for predicting no change", "least_change_taken_as_resolved": "4%"}, "mean coordination number": {"bar": "missed, with an error in a change of 13% (15% among films), against a bar of 10% and 69% for predicting no change", "least_change_taken_as_resolved": "17%"}}, "failed": {"Tauc gap, between like materials": "an error in a change of 29%, against a bar of 9% and 24% for predicting no change"}}, "atoms_in_the_cell": {"Ge": 22, "Sb": 44, "Te": 36}, "density_g_per_cm3": 5.772, "youngs_modulus_gpa": 23.112, "mean_coordination": 3.0, "mean_bond_length_angstrom": 2.797, "formation_energy_ev_per_atom": 0.091, "bulk_modulus_gpa": 21.249, "shear_modulus_gpa": 8.763, "failures": [], "structure_from_the_learned_potential": {"cubic_cell_side_angstrom": 14.729, "positions_angstrom": {"Ge": [[9.941, 14.713, 7.947], [9.952, 2.441, 3.23], [14.06, 4.14, 10.181], [4.16, 9.531, 12.983], [14.228, 8.412, 9.536], [8.13, 8.898, 5.956], [7.709, 4.562, 13.288], [9.633, 5.189, 9.982], [4.868, 7.13, 13.128], [11.205, 6.521, 11.304], [2.565, 12.531, 10.128], [8.86, 13.067, 14.543], [12.275, 12.67, 13.132], [12.334, 2.295, 9.955], [2.46, 8.582, 1.712], [2.806, 13.539, 0.009], [13.682, 0.145, 9.814], [0.497, 3.225, 12.16], [9.872, 8.531, 4.257], [9.408, 6.018, 7.629], [10.005, 2.846, 10.731], [13.611, 6.47, 10.911]], "Sb": [[5.928, 11.552, 13.438], [1.379, 4.84, 14.027], [2.473, 6.527, 12.005], [3.18, 9.699, 4.146], [6.258, 1.133, 0.815], [0.505, 6.408, 6.177], [13.876, 2.529, 5.768], [2.89, 5.126, 2.732], [7.961, 6.747, 0.154], [10.074, 14.509, 3.64], [12.338, 8.78, 7.666], [8.694, 6.28, 3.34], [14.221, 9.027, 5.53], [6.484, 7.029, 5.027], [7.286, 2.838, 6.425], [4.618, 13.066, 8.389], [0.77, 3.705, 7.923], [12.601, 9.968, 13.366], [4.879, 2.713, 11.357], [0.654, 11.903, 7.276], [8.817, 8.686, 8.454], [14.026, 6.755, 13.568], [14.326, 10.608, 11.106], [3.39, 3.828, 6.451], [2.386, 1.383, 12.145], [7.221, 5.755, 10.945], [11.647, 5.114, 13.555], [11.768, 11.551, 9.555], [12.434, 8.092, 3.52], [9.468, 2.497, 13.394], [9.301, 11.589, 7.879], [14.181, 0.467, 1.447], [7.916, 3.324, 1.757], [6.969, 11.235, 5.481], [12.951, 13.413, 7.668], [14.475, 13.975, 12.231], [4.72, 10.493, 7.111], [9.608, 10.832, 2.892], [10.503, 9.09, 11.486], [5.998, 9.236, 9.407], [0.481, 12.003, 4.303], [12.612, 4.9, 4.539], [2.43, 14.138, 6.738], [9.826, 4.337, 5.192]], "Te": [[12.476, 5.926, 7.536], [1.79, 9.658, 14.149], [4.816, 1.637, 7.416], [13.332, 1.722, 13.208], [11.098, 11.464, 5.733], [1.39, 1.088, 9.197], [0.585, 6.767, 2.283], [1.747, 7.757, 8.342], [11.376, 2.352, 7.422], [10.704, 7.053, 0.561], [7.372, 0.576, 12.967], [12.177, 3.2, 2.112], [5.953, 3.146, 3.823], [4.62, 12.206, 1.253], [2.509, 1.377, 0.413], [6.628, 5.549, 7.502], [10.47, 13.323, 11.36], [3.073, 9.916, 10.612], [3.165, 13.007, 4.172], [8.193, 1.458, 9.426], [13.707, 14.381, 4.186], [4.629, 7.203, 1.079], [3.485, 4.802, 10.045], [11.426, 13.942, 0.577], [7.076, 11.573, 10.463], [1.858, 2.793, 4.287], [0.45, 12.613, 0.719], [5.271, 3.804, 13.952], [5.899, 9.679, 3.219], [7.855, 8.209, 12.364], [7.671, 13.731, 2.236], [4.003, 13.409, 12.308], [3.275, 6.852, 5.049], [8.695, 10.34, 0.222], [8.248, 14.72, 5.833], [12.356, 10.677, 2.264]]}}, "structure_relaxed_by_dft": {"cubic_cell_side_angstrom": 14.921, "positions_angstrom": {"Ge": [[10.121, 0.013, 8.131], [10.001, 2.514, 3.273], [14.17, 4.078, 10.435], [4.206, 9.659, 13.039], [14.309, 8.454, 9.659], [8.295, 8.984, 5.95], [7.781, 4.526, 13.432], [9.701, 5.195, 10.15], [4.9, 7.256, 13.308], [11.275, 6.514, 11.466], [2.697, 12.6, 10.178], [9.166, 13.253, 0.054], [12.49, 12.814, 13.349], [12.446, 2.222, 10.23], [2.507, 9.014, 1.614], [2.922, 13.678, 14.828], [13.725, 0.015, 10.047], [0.601, 3.238, 12.324], [10.046, 8.63, 4.231], [9.515, 6.024, 7.767], [10.083, 2.835, 10.928], [13.662, 6.445, 11.0]], "Sb": [[5.988, 11.641, 13.519], [1.331, 4.954, 14.178], [2.489, 6.715, 12.203], [3.393, 10.018, 4.22], [6.38, 0.993, 0.95], [0.51, 6.661, 6.198], [13.853, 2.538, 5.913], [2.845, 5.459, 2.779], [8.048, 6.68, 0.184], [10.119, 14.778, 3.863], [12.405, 8.871, 7.712], [8.843, 6.32, 3.408], [14.27, 9.218, 5.584], [6.579, 7.166, 4.997], [7.143, 2.991, 6.442], [4.774, 13.313, 8.51], [0.565, 3.49, 8.15], [12.582, 10.026, 13.499], [4.934, 2.841, 11.437], [0.737, 12.047, 7.357], [9.089, 8.76, 8.456], [14.12, 6.785, 13.649], [14.445, 10.62, 11.344], [3.053, 4.164, 6.737], [2.489, 1.372, 12.252], [7.3, 5.79, 11.142], [11.737, 5.163, 13.77], [11.972, 11.616, 9.733], [12.607, 8.169, 3.512], [9.585, 2.484, 13.581], [9.407, 11.725, 7.952], [14.424, 0.4, 1.486], [7.867, 3.331, 1.817], [7.276, 11.439, 5.656], [13.141, 13.471, 7.827], [14.726, 14.116, 12.44], [4.966, 10.742, 7.216], [9.88, 10.952, 2.833], [10.526, 9.101, 11.519], [6.286, 9.321, 9.42], [0.599, 12.139, 4.359], [12.668, 4.934, 4.666], [2.576, 14.246, 6.779], [9.876, 4.374, 5.295]], "Te": [[12.689, 6.038, 7.599], [1.781, 9.897, 14.099], [4.624, 1.917, 7.477], [13.615, 1.693, 13.408], [11.175, 11.603, 5.773], [1.273, 0.956, 9.262], [0.628, 7.101, 2.12], [1.668, 7.859, 8.487], [11.532, 2.426, 7.705], [10.769, 7.158, 0.542], [7.61, 0.315, 13.395], [12.318, 3.138, 2.212], [5.834, 3.195, 3.829], [4.695, 12.269, 1.182], [2.635, 1.366, 0.25], [6.698, 5.746, 7.533], [10.808, 13.572, 11.455], [3.388, 10.008, 10.554], [3.277, 13.222, 4.132], [8.288, 1.497, 9.527], [14.083, 14.535, 4.228], [4.632, 7.46, 1.043], [3.402, 4.894, 10.234], [11.773, 14.194, 0.625], [7.346, 11.581, 10.669], [1.806, 3.106, 4.4], [0.569, 12.761, 0.709], [5.344, 3.705, 14.108], [6.026, 9.92, 3.294], [7.969, 8.259, 12.6], [7.838, 13.842, 2.415], [4.114, 13.557, 12.361], [3.257, 7.14, 5.062], [8.679, 10.529, 0.134], [8.392, 0.143, 6.064], [12.613, 10.704, 2.182]]}}, "run_times": ["melt and quench on a learned NEP in LAMMPS, and an anneal on PET-MAD-S 1.6, 6 runs (98 to 102 atoms): 697 to 1,164 s each on 4 vCPUs (AMD EPYC, Intel Xeon).", "r²SCAN+rVV10 relaxation in VASP, 6 runs (98 to 102 atoms): 781 to 3,460 s each on 16 vCPUs (AMD EPYC, Intel Xeon).", "r²SCAN response to a field in VASP, with no result, 3 runs: 69 to 10,953 s each on 16 vCPUs (AMD EPYC).", "r²SCAN+rVV10 elastic constants in VASP, with no result: 223 s on 16 vCPUs (Intel Xeon).", "HSE06 levels in VASP, 4 runs (98 to 102 atoms): 151 to 253 s each on 16 vCPUs (AMD EPYC, Intel Xeon).", "r²SCAN optical spectrum in VASP, 4 runs (98 to 102 atoms): 607 to 845 s each on 16 vCPUs (AMD EPYC).", "r²SCAN+rVV10 elastic constants in VASP, 5 runs (98 to 102 atoms): 884 to 1,270 s each on 16 vCPUs (AMD EPYC, Intel Xeon).", "r²SCAN response to a field in VASP (102 atoms): 8,286 s on 16 vCPUs (AMD EPYC)."]}